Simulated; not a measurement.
{"formula": "CaYAgS3", "space_group": "C2/m", "property": "band gap under pressure", "method": {"name": "r²SCAN, from cells of slightly less and more volume with the shape and atoms relaxed, at 0 K", "program": "dft", "known_error": "In our tests of r²SCAN on nine mostly stiff crystals without moments, the gap's dE/d ln V was on average 1.0 eV from the measured one and its dE/dP 7 meV per GPa, though a soft crystal's error per GPa can be many times that."}, "notes": ["The remaining notes are on the crystal's structure and ground state.", "r²SCAN puts Cu's and Ag's filled d levels too high, so such a compound's gap is typically 0.6 to 1.1 eV too narrow, and can close."], "structure": {"cell": {"a": 17.176, "b": 3.88, "c": 8.197, "beta": 103.94}, "sites": [["Ag", "4i", 0.0249, 0, 0.7146], ["Ca", "4i", 0.369, 0, 0.9288], ["Y", "4i", 0.3348, 0, 0.4094], ["S", "2a", 0, 0, 0], ["S", "2d", 0, 0.5, 0.5], ["S", "4i", 0.1711, 0, 0.3538], ["S", "4i", 0.1826, 0, 0.8327]], "relaxed_in": "r²SCAN", "starting_structure": "a calculated one from the Open Quantum Materials Database"}, "values": {"gap_slope_with_pressure_meV_per_GPa": -51.8, "gap_slope_with_log_volume_eV": 3.41, "least_direct_gap_slope_with_log_volume_eV": 3.34, "hydrostatic_bulk_modulus_GPa": 65.8}, "ground_state": {"method": "r²SCAN", "program": "dft", "energy_above_hull_meV_per_atom": 45, "band_gap_eV": 0.99, "magnetic_order": "none"}, "notes_on_the_results": {"notes": ["With 2% less and more volume (steps of 0.02 in ln V), and the shape and atoms relaxed, the pressure changes by +1.38 and −1.26 GPa, which is a bulk modulus of 65.8 GPa. Each 1% of volume changes a by 0.36%, b by 0.33% and c by 0.30%, and the angles too.", "The r²SCAN gap changes by −69 meV when squeezed and by +67 meV when stretched, so dE/d ln V is 3.41 eV and dE/dP is −51.8 meV per GPa.", "The least direct gap changes by −68 meV when squeezed and by +66 meV when stretched, so its dE/d ln V is 3.34 eV and its dE/dP is −50.7 meV per GPa."]}, "run_times": {"this_property": ["r²SCAN relaxation in a fixed cell, 7 runs (12 atoms, 160 k-points): from 11 s (1 step) to 24 s (5 steps) on 16 vCPUs (AMD EPYC), summing to 2.0 min.", "r²SCAN single point with band energies, 2 runs (12 atoms, 96 k-points, bands at 44 k-points): 8 to 9 s each on 16 vCPUs (AMD EPYC).", "r²SCAN single point with band energies (12 atoms, 36 k-points, bands at 44 k-points): 17 s on 4 vCPUs (AMD EPYC).", "Together these used 38 vCPU-minutes."]}}